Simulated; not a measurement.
{"formula": "V2NiCu", "space_group": "P4/mmm", "property": "plasma frequency and Fermi velocity", "method": {"name": "r²SCAN", "program": "The DFT code and BoltzTraP2 26.3.1", "known_error": "In our tests on 28 metals, its plasma frequencies missed the measured ones by 13% in the median and were mostly too high, most of all in the magnets Fe and FeSn, at 1.7 and 2.6 times the measured."}, "notes": ["BoltzTraP2 interpolated the bands from 495 irreducible k-points. The sums over the Fermi surface are at 300 K, without spin–orbit coupling. The plasma frequency is Drude's, unscreened. All electrons are taken to have one mean free path λ, which isn't calculated. Correlations that make electrons heavier are left out.", "These are the figures of the magnetic order that is given, and can change much with that order.", "The remaining notes are on the crystal's structure and ground state.", "r²SCAN can give a metal moments that are too large, or that the real one lacks, and can choose the wrong order."], "structure": {"cell": {"a": 2.531, "c": 7.558}, "sites": [["V", "2g", 0, 0, 0.2417], ["Ni", "1c", 0.5, 0.5, 0], ["Cu", "1d", 0.5, 0.5, 0.5]], "relaxed_in": "r²SCAN", "starting_structure": "a calculated one from the Alexandria database"}, "values": {"plasma_frequency_eV": 4.17, "rms_fermi_velocity_1e5_m_per_s": 3.1, "resistivity_times_mean_free_path_1e-16_ohm_m2": 9.65, "lowest_plasma_frequency_eV": 3.89, "highest_plasma_frequency_eV": 4.3, "resistivity_times_mean_free_path_along_best_axis_1e-16_ohm_m2": 8.76, "resistivity_times_mean_free_path_along_worst_axis_1e-16_ohm_m2": 12.1}, "ground_state": {"method": "r²SCAN", "program": "dft", "energy_above_hull_meV_per_atom": 95, "magnetic_order": "antiferromagnetic"}, "notes_on_the_results": {"notes": ["The plasma frequency is 4.30 eV in the ab plane and 3.89 along c, with a root mean square of 4.17. On their own k-mesh, these sums have 0.84 states per eV and atom at the Fermi level.", "The resistivity times λ is 8.76 × 10⁻¹⁶ Ω m² in the ab plane and 12.1 along c, with a harmonic mean of 9.65."]}, "run_times": {"this_property": ["r²SCAN single point with band energies, 5 runs (8 atoms, 2,028 k-points, spin-polarised): from 18 s to 43 s (both of those: bands at 320 k-points) on 16 vCPUs, summing to 2.7 min.", "BoltzTraP2, band interpolation and Boltzmann transport, 3 runs (8 atoms, 16 bands): from 7 s (84 irreducible k-points) to 12 s (495 irreducible k-points) on 4 vCPUs (AMD EPYC), summing to 27 s.", "Together these used 44 vCPU-minutes."]}}